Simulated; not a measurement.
{"formula": "La2PdGe", "space_group": "P2_1/m", "property": "electric field gradients and quadrupole couplings", "method": {"name": "r²SCAN", "program": "our DFT code", "known_error": "In our tests on 74 crystals, 83 quadrupole couplings of various elements lay typically 10% from the measured ones, and within 25% four times in five, though small ones can be far off."}, "notes": ["The gradients are for atoms at rest. Vzz is the tensor's principal value of largest size. A coupling is the size of eQVzz/h, for the isotope's tabulated quadrupole moment Q (Stone, IAEA, INDC(NDS)-0833, 2021). A site's number counts its element's sites in the structure's order.", "The gradient at Pd is what is left of large parts that cancel. In our repeats of gradients over 0.3 × 10²¹ V/m² that passed our other checks, our DFT code's and VASP's sizes differed by over a quarter at 3 of 36 sites of Pd and 12 of 55 of Pt."], "caution": "Some of these results are doubtful; see the notes after them.", "values": {"sites": {"La1": {"Vzz_1e21_V_per_m2": 3.26, "asymmetry": 0.61, "Vzz_axis": "towards a neighbouring Pd", "isotope": "139La", "quadrupole_coupling_size_MHz": 16.2, "highest_NQR_line_MHz": 3.34}, "La2": {"Vzz_1e21_V_per_m2": 5.04, "asymmetry": 0.19, "Vzz_axis": "towards a neighbouring Pd", "isotope": "139La", "quadrupole_coupling_size_MHz": 25.1, "highest_NQR_line_MHz": 5.36}, "Pd": {"Vzz_1e21_V_per_m2": 15.9, "asymmetry": 0.11, "isotope": "105Pd", "quadrupole_coupling_size_MHz": 254, "highest_NQR_line_MHz": 75.9}, "Ge": {"Vzz_1e21_V_per_m2": 3.28, "asymmetry": 0.66, "isotope": "73Ge", "quadrupole_coupling_size_MHz": 15.5, "highest_NQR_line_MHz": 2.5}}}, "structure": {"cell": {"a": 6.127, "b": 4.494, "c": 8.376, "beta": 110.48}, "sites": [["La", "2e", 0.2255, 0.25, 0.417], ["La", "2e", 0.2339, 0.25, 0.9419], ["Pd", "2e", 0.6432, 0.25, 0.7892], ["Ge", "2e", 0.6706, 0.25, 0.2964]], "relaxed_in": "r²SCAN", "starting_structure": "a calculated one from the Alexandria database"}, "ground_state": {"method": "r²SCAN", "program": "our DFT code", "energy_above_hull_meV_per_atom": 47, "magnetic_order": "none"}, "notes_on_the_results": {"notes": ["At Pd and Ge, a coarser mesh of k-points may change the gradient by up to a quarter, or by 0.04 × 10²¹ V/m² where it is small."]}, "run_times": {"this_property": ["Our DFT code, r²SCAN single point with electric field gradients, 2 runs (8 atoms): 20 s (880 k-points) and 37 s (1,820 k-points) on 16 vCPUs (AMD EPYC)."]}}